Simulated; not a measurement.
{"formula": "NaCd2PuO6", "space_group": "R3", "property": "Bader charges", "method": {"name": "r²SCAN+U (U = 1 eV on Pu), with Bader's analysis of the density", "program": "our DFT code", "known_error": "In our tests on over 100 crystals, our DFT code's and VASP's mean charges of an element differed by 0.01 e in the median, and by about 0.3 e at most, in perchlorates, where our DFT code's match a calculation with all the electrons."}, "notes": ["A Bader charge is not an oxidation state: in a salt it's usually smaller, and in an alloy it also counts how the atoms share the space.", "Our own script averages the atoms' charges, and gives any maximum of the density on a bond between two like atoms of a non-metal or metalloid to those atoms.", "The values leave out spin–orbit coupling.", "The remaining notes are on the crystal's structure and ground state.", "With spin–orbit coupling a gap in r²SCAN+U is usually too narrow, so it needn't be nearer the real one than the gap without.", "r²SCAN+U can choose the wrong magnetic order, or give one to a crystal that really has none."], "caution": "The crystal's structure or ground state is in some doubt; see the notes after the results.", "values": {"mean_charges_e": {"Na": 0.89, "Cd": 1.36, "Pu": 2.73, "O": -1.06}, "mean_basin_volumes_Å3": {"Na": 7.9, "Cd": 15.3, "Pu": 12.9, "O": 14.4}}, "structure": {"cell": {"a": 5.643, "c": 14.971}, "sites": [["Na", "3a", 0, 0, 0], ["Cd", "3a", 0, 0, 0.2112], ["Cd", "3a", 0, 0, 0.7223], ["Pu", "3a", 0, 0, 0.5112], ["O", "9b", 0.012, 0.7269, 0.5937], ["O", "9b", 0.0463, 0.3516, 0.1053]], "relaxed_in": "r²SCAN+U (U = 1 eV on Pu)", "starting_structure": "a calculated one from the Alexandria database"}, "ground_state": {"method": "r²SCAN+U", "program": "our DFT code", "energy_above_hull_meV_per_atom": 86, "magnetic_order": "ferromagnetic", "kind_of_order_is_decided_in_this_method": false}, "notes_on_the_results": {"notes": ["The remaining notes are on the crystal's structure and ground state.", "The ground state's moments on plutonium are the spins alone, without the orbital moments that spin–orbit coupling brings. The real moments on plutonium, and their order, may be quite different, or they may vanish.", "The magnetic order is undecided, since the lowest states are too close to rank with confidence."]}, "run_times": {"this_property": ["Our DFT code, r²SCAN+U single point with Bader charges (10 atoms, 392 k-points, spin-polarised): 65 s on 16 vCPUs (Intel Xeon)."]}}